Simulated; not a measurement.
{"formula": "Sr3Ni2Rh7", "space_group": "R-3m", "property": "relaxed structure and formation energy", "method": {"name": "r²SCAN", "program": "dft", "known_error": "On magnetic metals in our tests, it missed measured formation enthalpies by 0.08 eV per atom and volumes by 2% on average. Its competing phases and elements may have used any of our builds. Put on one zero, their energies agreed within 0.13 meV per atom in nine of ten, but about one magnetic run in fifty ended in another state."}, "notes": ["A learned potential took the relaxation's first steps, and DFT finished it. No distortion of lower symmetry was looked for, except any that an order of spins or orbitals brings, so the crystal may be unstable against one.", "The hull is built from a list of measured and predicted phases of these elements, in the same method. Most of those were relaxed by a learned potential and then loosely by DFT, which in a few left the potential's cell as it was.", "In our tests the cohesive energies of 22 transition metals missed by 0.4 eV per atom on average, and a compound carries its elements' errors in proportion.", "The states at the Fermi level are averaged over about 0.1 eV.", "A label such as Sr1 counts that element's sites, in the structure's order.", "The formation energy is relative to fcc Sr (ferromagnetic in r²SCAN, unlike the real metal; the moments lower that metal by about 8 meV per Sr atom), ferromagnetic fcc Ni and fcc Rh.", "Our list of phases has no other structure of this formula, so none was compared.", "r²SCAN can give a metal moments that are too large, or that the real one lacks, and can choose the wrong order."], "structure": {"cell": {"a": 5.372, "c": 25.373}, "sites": [["Sr", "3a", 0, 0, 0], ["Sr", "6c", 0, 0, 0.1402], ["Ni", "6c", 0, 0, 0.333], ["Rh", "3b", 0, 0, 0.5], ["Rh", "18h", 0.1654, 0.8346, 0.4108]], "relaxed_in": "r²SCAN", "before_relaxation": {"source": "a calculated one from the Alexandria database", "space_group": "R-3m", "cell": {"a": 5.409, "c": 25.78}, "sites": [["Sr", "3a", 0, 0, 0], ["Sr", "6c", 0, 0, 0.1402], ["Ni", "6c", 0, 0, 0.3323], ["Rh", "3b", 0, 0, 0.5], ["Rh", "18h", 0.1649, 0.8351, 0.4105]]}}, "values": {"formation_energy_eV_per_atom": -0.185, "energy_above_hull_meV_per_atom": 23, "cohesive_energy_eV_per_atom": 4.58, "band_gap_eV": 0.0, "states_at_fermi_level_per_eV_per_atom": 0.84, "unenhanced_sommerfeld_coefficient_mJ_per_K2_per_mol_of_atoms": 1.98, "density_g_per_cm3": 8.65, "volume_Å3_per_atom": 17.61, "magnetic_order": "antiferromagnetic", "kind_of_order_is_decided_in_this_method": true, "net_moment_μB_per_formula_unit": 0.0, "dimensions_of_bonding": 3, "is_polar": false, "nearest_neighbours_Å": {"Ni–Rh": 2.5, "Rh–Rh": 2.67, "Sr–Ni": 3.1, "Sr–Rh": 3.12}, "neighbours": {"Sr1": "6 Ni at 3.10 Å, 12 Rh at 3.33 Å and 2 Sr at 3.56 Å", "Sr2": "12 Rh (6 at 3.12, 3 at 3.17 and 3 at 3.32 Å) and 4 Sr (3 at 3.38 and 1 at 3.56 Å)", "Ni": "6 Rh at 2.50 Å, 3 Sr at 3.10 Å and 3 Ni at 3.10 Å", "Rh1": "6 Rh at 2.74 Å and 6 Sr at 3.17 Å [icosahedron]", "Rh2": "2 Ni at 2.50 Å, 5 Rh (2 at 2.67, 2 at 2.71 and 1 at 2.74 Å) and 5 Sr (2 at 3.12, 1 at 3.32 and 2 at 3.33 Å) [icosahedron]"}, "lowest_mixture_of_other_formulas": [{"formula": "SrRh2", "space_group": "Fd-3m", "share_of_atoms": 0.75, "formation_energy_eV_per_atom": -0.278, "structure_is_from": "the Materials Project"}, {"formula": "Ni4Rh", "space_group": "I4/m", "share_of_atoms": 0.208, "formation_energy_eV_per_atom": -0.002, "structure_is_from": "Alexandria"}, {"formula": "Rh", "share_of_atoms": 0.042}], "energy_above_that_mixture_meV_per_atom": 23}, "notes_on_the_results": {"notes": ["The relaxed crystal is itself among the listed phases, one from Alexandria."]}, "run_times": {"relaxation_and_ground_state": ["The learned potential PET-OMat, first guess at the structure, which DFT may not use (12 atoms): 11 s on 4 vCPUs (AMD EPYC).", "r²SCAN single point, 13 runs (12 atoms): from 12 s (196 k-points, light settings) to 40 s (196 k-points, spin-polarised, light settings) on 4 vCPUs (AMD EPYC), summing to 5.8 min.", "r²SCAN single point, 43 runs (spin-polarised): from 13 s (24 atoms, 98 k-points, light settings) to 31 s (12 atoms, 196 k-points, light settings) on 16 vCPUs (AMD EPYC), summing to 15 min.", "r²SCAN relaxation, 4 runs (12 atoms): from 8 s (196 k-points, 5 steps) to 28 s (196 k-points, spin-polarised, 6 steps) on 16 vCPUs (AMD EPYC), summing to 77 s.", "r²SCAN single point with band energies (12 atoms, 500 k-points, bands at 150 k-points, spin-polarised): 52 s on 16 vCPUs (AMD EPYC).", "Together these used 5.0 vCPU-hours."]}}